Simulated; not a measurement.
{"formula": "Tl2UF7", "space_group": "C2/c", "property": "relaxed structure and formation energy", "method": {"name": "r²SCAN+U (U = 1 eV on uranium)", "program": "dft", "known_error": "On oxides and halides of Ce and uranium in our tests, it missed measured formation enthalpies by 0.04 eV per atom on average."}, "notes": ["A learned potential took the relaxation's first steps, and DFT finished it. No distortion of lower symmetry was looked for, except any that an order of spins or orbitals brings, so the crystal may be unstable against one.", "The values with spin–orbit coupling rest on a further run, with no atom moved and the spins started along c. All the others leave it out.", "The hull is built from a list of measured and predicted phases of these elements, in the same method. Most of those were relaxed by a learned potential and then loosely by DFT, which in a few left the potential's cell as it was.", "The energies of the metals with a U, and of O₂, F₂ and Cl₂, each have a shift that is fitted to measured formation enthalpies.", "In our tests on fluorides of Cr and Co, the method favoured the metal's higher valence by about 0.2 eV per metal atom, which bears on the energy above the hull.", "A label such as F1 counts that element's sites, in the structure's order.", "The formation energy is relative to hcp Tl, uranium's fitted energy and F₂'s fitted energy.", "Our list of phases has no other structure of this formula, so none was compared.", "The moments on uranium are the spins alone, without the orbital moment, which opposes the spin and is usually as large or larger. The real moments on uranium, and their order, may be quite different, or they may vanish.", "Uranium has no stable isotope, so this crystal is radioactive.", "The formation energy isn't corrected for spin–orbit coupling.", "In our tests on UO₂, CeO₂ and CeF₃, the gap in r²SCAN+U was about 1 to 3 eV too narrow (against the measured gaps in Chen and Kaltsoyannis, J. Phys. Chem. C 126, 11426, 2022; Lukens et al., Chemical Science, 2023; and Itoh et al., Journal of Luminescence, 2009).", "With spin–orbit coupling a gap in r²SCAN+U is usually too narrow, so it needn't be nearer the real one than the gap without.", "r²SCAN+U can choose the wrong magnetic order, or give one to a crystal that really has none."], "caution": "Some of these results are doubtful; see the notes after them.", "values": {"formation_energy_eV_per_atom": -3.069, "energy_above_hull_meV_per_atom": 0, "band_gap_eV": 2.11, "gap_is_direct": false, "least_direct_gap_eV": 2.15, "density_g_per_cm3": 7.22, "volume_Å3_per_atom": 17.94, "magnetic_order": "antiferromagnetic", "kind_of_order_is_decided_in_this_method": false, "net_moment_μB_per_formula_unit": 0.0, "band_gap_with_spin_orbit_eV": 1.84, "dimensions_of_bonding": 3, "is_polar": false, "nearest_neighbours_Å": {"U–F": 2.11, "Tl–F": 2.69}, "neighbours": {"Tl": "8 F at 2.69 to 3.19 Å [1 more F at 3.63 Å]", "U": "7 F at 2.11 to 2.24 Å", "F1": "1 U at 2.15 Å and 2 Tl at 2.77 Å", "F2": "1 U at 2.13 Å and 2 Tl at 2.75 and 3.11 Å", "F3": "1 U at 2.24 Å and 2 Tl at 2.69 and 2.71 Å", "F4": "1 U at 2.11 Å and 3 Tl (1 at 2.83, 1 at 3.18 and 1 at 3.19 Å)"}, "shortest_distances_of_other_pairs_Å": {"Tl–U": 3.98}, "lowest_mixture_of_other_formulas": [{"formula": "Tl3UF8", "space_group": "I4/mmm", "share_of_atoms": 0.6, "formation_energy_eV_per_atom": -2.869, "structure_is_by_analogy": true}, {"formula": "TlUF6", "space_group": "R-3m", "share_of_atoms": 0.4, "formation_energy_eV_per_atom": -3.344, "structure_is_from": "our own calculations"}], "energy_above_that_mixture_meV_per_atom": -10}, "structure": {"cell": {"a": 14.136, "b": 7.324, "c": 8.923, "beta": 129.04}, "sites": [["Tl", "8f", 0.173, 0.062, 0.2647], ["U", "4e", 0, 0.5718, 0.25], ["F", "4e", 0, 0.8647, 0.25], ["F", "8f", 0.078, 0.3715, 0.0413], ["F", "8f", 0.113, 0.3224, 0.4044], ["F", "8f", 0.171, 0.3671, 0.8251]], "relaxed_in": "r²SCAN+U (U = 1 eV on uranium)", "before_relaxation": {"source": "a calculated one from the Alexandria database", "space_group": "C2/c", "cell": {"a": 14.489, "b": 7.497, "c": 10.07, "beta": 130.62}, "sites": [["Tl", "8f", 0.1828, 0.0893, 0.2793], ["U", "4e", 0, 0.6117, 0.25], ["F", "4e", 0, 0.8993, 0.25], ["F", "8f", 0.0854, 0.3594, 0.0163], ["F", "8f", 0.1179, 0.367, 0.3723], ["F", "8f", 0.1593, 0.326, 0.788]]}}, "notes_on_the_results": {"notes": ["The lowest orders that were compared lie within 1 meV per magnetic atom of each other, so in this method the crystal would order only below about 10 K, if at all, unless other pairs of spins couple more strongly.", "The crystal's relaxation moved far from the starting structure.", "Through its 8 F, Tl shares a face with 1 U, edges with 4 Tl and 1 U, and corners with 3 Tl and 3 U. Through its 7 F, U shares faces with 2 Tl, edges with 2 Tl, and corners with 6 Tl.", "The magnetic order is undecided, since the lowest states are too close to rank with confidence.", "The gap depends on the order: in r²SCAN+U and on the same k-points, another state, with a net moment of 1.0 μB per formula unit, has a gap that is 0.08 eV narrower.", "Occupations of the f shells' natural orbitals, out of 1 for each spin, with U = 1 eV on uranium: U, majority 0.99, 0.18, 0.17, 0.14, 0.09, 0.08, 0.07 and minority 0.14, 0.13, 0.11, 0.09, 0.08, 0.06, 0.04. These 5f orbitals are found without spin–orbit coupling, which would mix them, so the real states are combinations of them.", "The electrons with a U may settle in several states, and this is the lowest that a search found in this cell.", "The band gap is indirect, from a point near k = (1, 0.29, −0.5) to Γ. The least direct gap lies at a point near k = (0.44, 0, −0.33). Here k is in the reciprocal axes of the conventional cell."]}, "run_times": {"relaxation_and_ground_state": ["The learned potential PET-OMat, first guess at the structure, which DFT may not use (20 atoms): 8 s on 4 vCPUs (AMD EPYC).", "r²SCAN+U single point, 10 runs (20 atoms): from 24 s to 62 s (both of those: 3×3×3 k-mesh, spin-polarised) on 4 vCPUs, summing to 6.9 min.", "r²SCAN+U single point, 13 runs (spin-polarised, light settings): from 13 s (20 atoms, 48 k-points) to 84 s (40 atoms, 24 k-points) on 16 vCPUs, summing to 8.6 min.", "r²SCAN+U search for the lowest filling of the orbitals, 2 runs (20 atoms, 2×2×2 k-mesh, spin-polarised, light settings): 15 s to 1.9 min each on 4 vCPUs.", "r²SCAN+U relaxation, 6 runs (spin-polarised): from 49 s (20 atoms, 36 k-points, 2 steps) to 20 min (40 atoms, 18 k-points, 22 steps) on 16 vCPUs, summing to 33 min.", "r²SCAN+U single point with band energies, 3 runs (20 atoms, spin-polarised): from 21 s (24 k-points, bands at 12 k-points) to 2.7 min (5×5×5 k-mesh, bands at 62 k-points) on 16 vCPUs, summing to 5.1 min.", "r²SCAN+U+SOC single point with band energies, 2 runs (20 atoms, 24 k-points): 1.9 min (bands at 12 k-points) and 34 min (with a search for the band edges over many further k-points) on 16 vCPUs.", "Together these used 23 vCPU-hours."]}}